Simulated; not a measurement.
{"formula": "Cu3O3F", "space_group": "P-1", "property": "altermagnetism and spin splitting", "method": {"name": "r²SCAN", "program": "dft", "known_error": "Its classing of a given order agreed with a second analysis for all 137 antiferromagnets in our tests, so it is as sure as the calculated order and structure."}, "notes": ["In the calculated order, spins are parallel out to 2.68 Å, and opposed in all of the Cu1–Cu1 pairs at 2.80 Å and in none of the Cu3–Cu3 pairs at 2.86 Å. An element's sites are numbered as they come in the structure. The real crystal's pattern can be another.", "The remaining notes are on the crystal's structure and ground state.", "A non-collinear magnetic order, of which none was calculated, may be lower.", "r²SCAN can choose the wrong magnetic order, or give one to a crystal that really has none."], "caution": "The crystal's structure or ground state is in some doubt; see the notes after the results.", "structure": {"cell": {"a": 5.218, "b": 5.339, "c": 5.957, "alpha": 65.58, "beta": 76, "gamma": 87.61}, "sites": [["Cu", "2i", 0.0577, 0.2408, 0.0027], ["Cu", "2i", 0.1381, 0.7401, 0.4805], ["Cu", "2i", 0.4358, 0.3416, 0.2694], ["O", "2i", 0.1115, 0.5561, 0.2702], ["O", "2i", 0.2759, 0.068, 0.2206], ["O", "2i", 0.2347, 0.8299, 0.7179], ["F", "2i", 0.3808, 0.3499, 0.7297]], "relaxed_in": "r²SCAN", "starting_structure": "a calculated one from the Alexandria database"}, "values": {"is_altermagnet": false, "largest_spin_moment_within_a_sphere_μB": 0.54}, "ground_state": {"method": "r²SCAN", "program": "dft", "energy_above_hull_meV_per_atom": 108, "magnetic_order": "antiferromagnetic"}, "notes_on_the_results": {"notes": ["It isn't an altermagnet, since a translation takes one spin's atoms to the other's, which makes the two spins' bands the same at every k-point. None of the orders that were searched is one.", "The remaining notes are on the crystal's structure and ground state.", "Without a U, the gap in r²SCAN of a compound with moments on an open d shell can be several times too narrow."]}}